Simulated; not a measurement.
{"formula": "Rb2LiAlAs2", "space_group": "Ibam", "property": "refractive index and optical absorption", "method": {"name": "r²SCAN+rVV10 by independent particles, moved to HSE06's gap, without excitons, local fields, phonons or spin–orbit coupling", "program": "dft", "known_error": "In our tests on 54 crystals with direct gaps over 1.2 eV, it missed the refractive index measured below the gap by 3% on average, while Abbe numbers were about a quarter too high, and absorption near the edge was often only half the measured."}, "notes": ["The onsets share the error of HSE06's gap. In our tests on 150 semiconductors to which it gave 1 to 4 eV, HSE06 missed the measured gap by 0.3 eV on average, and was up to about 1 eV too narrow in ionic ones.", "The remaining notes are on the crystal's structure and ground state.", "The gap in r²SCAN+rVV10 is typically 20 to 30% too narrow, by our tests."], "structure": {"cell": {"a": 6.391, "b": 15.625, "c": 6.325}, "sites": [["Rb", "8j", 0.2265, 0.1746, 0], ["Li", "4a", 0, 0, 0.25], ["Al", "4b", 0.5, 0, 0.25], ["As", "8j", 0.2222, 0.4135, 0]], "relaxed_in": "r²SCAN+rVV10", "starting_structure": "a calculated one, made by putting other elements into a structure from the Materials Project or the Crystallography Open Database and relaxing it with the learned potential PET-OMat"}, "values": {"refractive_index_at_long_wavelengths": 2.53, "electronic_permittivity": 6.38, "refractive_index_at_589_nm": 2.83, "refractive_index_at_589_nm_by_polarisation": {"along a": 2.82, "along b": 2.75, "along c": 2.92}, "birefringence_at_long_wavelengths": 0.111, "birefringence_at_589_nm": 0.166, "abbe_number": null, "onset_of_direct_absorption_at_1_per_μm_eV": 2.36, "onset_above_band_gap_eV": 0.22, "onset_of_direct_absorption_at_10_per_μm_eV": 2.84, "direct_absorption_at_589_nm_per_μm": 0, "efficiency_of_an_ideal_solar_cell_0.5_μm_thick_by_direct_absorption_percent": 13.2}, "ground_state": {"method": "r²SCAN+rVV10", "program": "dft", "energy_above_hull_meV_per_atom": 0, "magnetic_order": "none"}, "notes_on_the_results": {"notes": ["Every transition is moved up by 0.27 eV, which makes the least direct gap 2.29 eV, as in HSE06. The band gap in HSE06 is 2.13 eV, and without phonons nothing is absorbed between the two.", "The transition across r²SCAN+rVV10's least direct gap, at Γ, is allowed: its Kane energy 2|p|²/m is 5.61 eV, as a mean over polarisations (7.9 along a, 0.00 along b and 8.9 along c). That is summed over the 2 transitions within about 0.03 eV of the lowest.", "Some polarisation reaches 1 per μm at 2.32 eV, and at 2.72 eV all of them do, a spread of 0.40 eV. By axis, it is first reached at 2.32 eV along a, 2.72 eV along b and 2.34 eV along c.", "Up to 9 eV, the mean ε₂, smoothed by 0.1 eV, has a peak of 11 at 4.8 eV.", "The mean index rises by 0.3374 from 656 to 486 nm, for an Abbe number of 5.4, which doesn't count, since the crystal absorbs at or near those wavelengths.", "Sunlight (AM1.5G) offers 11.9 mA/cm² above the band gap of 2.13 eV, of which a film 500 nm thick on a mirror, with no reflection at its front, absorbs 7.9 by direct transitions. With only the radiative loss of a perfect absorber with that gap, a film's efficiency would be 13.2%."]}, "run_times": {"this_property": ["HSE06 single point with band energies (12 atoms, 32 k-points, bands at 7 k-points): 12 s on 16 vCPUs (AMD EPYC).", "r²SCAN+rVV10 single point with independent-particle optics (12 atoms, 64 k-points, 112 bands, k·p interpolation between the k-points): 70 s on 4 vCPUs (Intel Xeon).", "r²SCAN+rVV10 single point with independent-particle optics (12 atoms, 64 k-points, 1 k-point for the optics, 22 empty bands): 20 s on 4 vCPUs (AMD EPYC).", "Together these used 9.2 vCPU-minutes."]}}